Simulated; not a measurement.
{"formula": "Sr2Rh3AuSn4", "space_group": "P-4m2", "property": "plasma frequency and Fermi velocity", "method": {"name": "r²SCAN", "program": "The DFT code and BoltzTraP2 26.3.1", "known_error": "In our tests on 28 metals, its plasma frequencies missed the measured ones by 13% in the median and were mostly too high, most of all in the magnets Fe and FeSn, at 1.7 and 2.6 times the measured."}, "notes": ["BoltzTraP2 interpolated the bands from 594 irreducible k-points. The sums over the Fermi surface are at 300 K, without spin–orbit coupling. The plasma frequency is Drude's, unscreened. All electrons are taken to have one mean free path λ, which isn't calculated. Correlations that make electrons heavier are left out."], "structure": {"cell": {"a": 4.666, "c": 10.528}, "sites": [["Sr", "2g", 0, 0.5, 0.2455], ["Rh", "1a", 0, 0, 0], ["Rh", "2g", 0, 0.5, 0.6226], ["Au", "1b", 0.5, 0.5, 0], ["Sn", "1c", 0.5, 0.5, 0.5], ["Sn", "1d", 0, 0, 0.5], ["Sn", "2g", 0, 0.5, 0.87]], "relaxed_in": "r²SCAN", "starting_structure": "a calculated one from the Alexandria database"}, "values": {"plasma_frequency_eV": 4.18, "rms_fermi_velocity_1e5_m_per_s": 5.16, "resistivity_times_mean_free_path_1e-16_ohm_m2": 15.1, "lowest_plasma_frequency_eV": 2.7, "highest_plasma_frequency_eV": 4.75, "resistivity_times_mean_free_path_along_best_axis_1e-16_ohm_m2": 11.7, "resistivity_times_mean_free_path_along_worst_axis_1e-16_ohm_m2": 36.2}, "ground_state": {"method": "r²SCAN", "program": "dft", "energy_above_hull_meV_per_atom": 61, "magnetic_order": "none"}, "notes_on_the_results": {"notes": ["The plasma frequency is 4.75 eV in the ab plane and 2.70 along c, with a root mean square of 4.18. On their own k-mesh, these sums have 0.58 states per eV and atom at the Fermi level.", "The resistivity times λ is 11.7 × 10⁻¹⁶ Ω m² in the ab plane and 36.2 along c, with a harmonic mean of 15.1."]}, "run_times": {"this_property": ["r²SCAN single point with band energies (10 atoms, 196 k-points, bands at 40 k-points): 37 s on 4 vCPUs (AMD EPYC).", "r²SCAN single point with band energies, 6 runs (10 atoms, 196 k-points): from 14 s (bands at 105 k-points) to 42 s (bands at 320 k-points) on 16 vCPUs (AMD EPYC), summing to 3.0 min.", "BoltzTraP2, band interpolation and Boltzmann transport, 4 runs (10 atoms, 8 bands): from 4 s (105 irreducible k-points) to 6 s (594 irreducible k-points) on 4 vCPUs (Intel Xeon), summing to 19 s.", "Together these used 52 vCPU-minutes."]}}